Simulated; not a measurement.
{"property": "capture of carriers at a defect's level", "host": "α-Al₂O₃", "formula": "Al2O3", "space_group": "R-3c", "defect": "an interstitial Mo", "symbol": "Mo_i", "level": "(+1/0)", "series": ["Capture at the levels of Mo_i in α-Al₂O₃", "Capture at the (+1/0) level of Mo_i in α-Al₂O₃, alone and with a neighbouring defect", "Capture at the (+1/0) level of interstitials in α-Al₂O₃", "Capture at the (+1/0) level of interstitial Mo, in several hosts"], "method": "Every value is calculated by DFT, and not measured, in our plane-wave PAW DFT code. Each is under its method's name: the screened hybrid HSE06; DD-r²SCAN, which is r²SCAN with a share of 1/ε∞ = 0.322 of unscreened exact exchange; the middle-range hybrid HISS; or plain r²SCAN, whose gap is too narrow. The cell has 190 sites, on r²SCAN's lattice, with one mean-value k-point and smooth cutoffs centred on 510 eV (HSE06 and HISS) and 540 eV (DD-r²SCAN and r²SCAN). Each charge's start came from a search of many sites, shapes and spins in r²SCAN and HSE06. HSE06 relaxed those starts. To find two states that a downhill path joins, one charge's structure is then given the other charge and relaxed. Each method relaxed both states at those spins, and followed each along the line through the minima, with closed shells kept unpolarised. Lower electronic states were searched for at both minima's structures, and not at the other points. The points take a looser SCF tolerance than the default, which moved a test's energy by under 0.2 meV. Where the carrier leaves its orbital on the defect, the difference of the two curves is extended as a straight line. Levels have Kumagai and Oba's correction (Phys. Rev. B 89, 195205), and count from that method's own band edges. The ions beyond the cell are added, as a second vibration that a point charge displaces, to the relaxation energies, Huang–Rhys factors, light, barriers and cross-sections. Cross-sections follow Alkauskas, Yan and Van de Walle (Phys. Rev. B 90, 075202), on each method's anharmonic curves. All take HSE06's electron–phonon coupling with the bands within 26 meV of the edge, uncorrected for the cell's charge, and a point charge's Sommerfeld factor at HSE06's harmonic mean mass. That analysis is by our own code. There is no spin–orbit coupling, dispersion term, vibrational entropy or narrowing of the gap by vibrations.", "lab_check": {"result": "This kind missed most of the marks that were set before it was compared with measurements. Only its levels passed. The figures are HSE06's, mostly for Si, Ge and GaN, and no gate oxide or silicon nitride was checked.", "levels": "Passed in HSE06 and DD-r²SCAN, and missed in the other two. 55 of 57 were found, and missed by 0.13 eV on average (10% of the gap), and by up to 0.67. DD-r²SCAN's missed by 0.13, HISS's by 0.18 and r²SCAN's by 0.28. Differences within a host missed by 0.14 eV, which is 90% of their mean size, though those over 0.2 eV had the right sign in 93% of pairs. The only three in oxides (Ga₂O₃ and ZnO) were all about 0.4 eV too shallow (34 to 71% of their depth). HSE06's gaps of GaN and AlN are 8% too narrow, and the other hybrids' 5 to 16% too wide. Oxides' gaps may be further off.", "relaxation_energies": "Missed. 20 were too large by 0.17 eV on average (53% of the measured mean), as an offset and not a factor, and the other hybrids' were larger still. In GaN about 0.07 eV of that comes from how the measured ones are defined. Changes within a host were good to 28%, and those over 0.1 eV had the right sign in 96% of pairs. Ten phonon energies were 37% too low, largely as they leave out the ions beyond the cell.", "light": "Missed. All 16 energies were too low, by 0.45 eV on average (17%; DD-r²SCAN's missed by 12% and HISS's by 11%) and by up to 1.3 in ZnO, though changes over 0.2 eV within a host all had the right sign. Ten widths in GaN were within 11% on average, but their order was unreliable.", "cross_sections": "Missed badly. 30 of 44 got a value. The 16 that release under three times their relaxation energy were off by a median factor of 10, and by up to 10⁵. The other 14 were off by a median factor of about 6,000, and by up to 10¹⁰ or more, nearly all too low, as were all 7 at attractive centres.", "barriers": "Missed. The cross-sections' own had a value for only 11, which missed by 0.02 eV on average, or as much as their size. Of the 16 classical barriers on the curves, 8 were under 0.1 eV, and the rest were 0.12 to 2.3 eV. So a high barrier or a small cross-section here doesn't show that the real capture is slow."}, "known_error": "A random sample, of 69 levels of 25 defects, was repeated in HSE06 in a cell about twice as large, at one k-point. In gaps over 2 eV the levels moved by 0.3% of the gap on average, the relaxation energies by 1.5% of their mean and the barriers by 5% of theirs. In narrower gaps those were 1.3%, 7% and 27%, the last mostly in a few cases. Cross-sections typically moved under twofold, but at worst by over 10⁵ (in Ge). By the later, fuller set of those repeats, about one in nine distances between the minima, and one in seven Huang–Rhys factors, moved by 10% or more. Searching 26 crossings in all coordinates changed their barriers by about 20% of their mean, and lowered 5 by over 0.1 eV. In a small cell, VASP's HSE06 repeated 172 sums of the two relaxation energies to 0.3% of their mean in the wider gaps, and to 0.5% in the narrower. In one more it ended in another electronic state, and was 55% higher. A barrier that rests on an extended curve is rough. Searching 47 defects again, with three times the random moves, found a state that was over 0.1 eV lower at 5 of their 154 stable charges (3%), all in oxides.", "definitions": "Q is the mass-weighted distance along the straight line from the higher charge's minimum (x = 0) to the lower's (x = 1). A charge's relaxation energy is its energy at the other's structure above its own minimum. Its phonon energy is from the cell's curvature along Q about that minimum, and its Huang–Rhys factor counts the phonons in its relaxation. A barrier on the curves is the least classical energy at which the two states meet, with the carrier at its band's edge. Tunnelling or a crossing off the line can make a real activation energy far lower, and a repulsive centre's field adds to it. Marcus's is (released − λ)²/4λ, for the mean relaxation energy λ, where the two are within twofold. A capture is inverted if it releases more than the final charge's relaxation energy. Light's energies are vertical ones, between the level and that band's edge. They're given where they lie in the gap and both charges keep the carrier on the defect, and don't show that it glows. A width is at half height, for a Gaussian. It takes one vibration along the line for all those in the cell, and so is narrower than they would give wherever soft and stiff ones both take part. A cross-section is for direct capture by many phonons alone, into one final structure, and is the coefficient over √(3kT/m), with the density-of-states mass. It leaves out capture through excited or hydrogen-like states, other vibrations, Auger capture and light, so a real one can be far larger. The carrier is taken to be in its band, though many oxides trap holes by themselves. A host's atom between the sites, with an empty site beside it, has sometimes just swung aside by about 1 Å, with its bonds whole. A small v is a vacancy.", "band_gap_eV": {"HSE06": 8.11, "DD-r²SCAN": 10.15, "HISS": 9.45, "r²SCAN": 7.15}, "level_above_valence_band_eV": {"HSE06": 6.0, "DD-r²SCAN": 7.26, "HISS": 6.84, "r²SCAN": 5.23}, "distance_between_the_minima_u½Å": {"HSE06": 0.98, "DD-r²SCAN": 1.0, "HISS": 0.99, "r²SCAN": 0.99}, "longest_move_of_an_atom_Å": {"HSE06": 0.07, "DD-r²SCAN": 0.07, "HISS": 0.07, "r²SCAN": 0.06}, "part_of_each_relaxation_energy_from_ions_beyond_the_cell_eV": 0.39, "states": [{"charge": 1, "net_spin_μB": 1, "structure_in_HSE06": "One Mo lies between the sites, with 6 O at 2.12 to 2.14 Å and 2 Al at 2.26 Å.", "relaxation_energy_eV": {"HSE06": 1.11, "DD-r²SCAN": 1.16, "HISS": 1.16, "r²SCAN": 1.1}, "phonon_energy_meV": {"HSE06": 80, "DD-r²SCAN": 80, "HISS": 81, "r²SCAN": 78}, "Huang_Rhys_factor": {"HSE06": 13.0, "DD-r²SCAN": 13.0, "HISS": 13.0, "r²SCAN": 13.0}}, {"charge": 0, "net_spin_μB": 0, "structure_in_HSE06": "One Mo lies between the sites, with 6 O at 2.18 Å and 6 Al at 2.22 to 2.81 Å. Only an atom's twelve nearest neighbours are counted, and others may be as near as the last.", "relaxation_energy_eV": {"HSE06": 1.1, "DD-r²SCAN": 1.15, "HISS": 1.15, "r²SCAN": 1.08}, "phonon_energy_meV": {"HSE06": 79, "DD-r²SCAN": 79, "HISS": 80, "r²SCAN": 77}, "Huang_Rhys_factor": {"HSE06": 13.0, "DD-r²SCAN": 13.0, "HISS": 13.0, "r²SCAN": 13.0}}], "electron_capture": {"reaction": "Mo_i(+1) + e⁻ → Mo_i(0)", "centre": "attractive", "energy_released_eV": {"HSE06": 2.12, "DD-r²SCAN": 2.89, "HISS": 2.61, "r²SCAN": 1.92}, "Marcus's_barrier_eV": {"HSE06": 0.23, "DD-r²SCAN": 0.65, "HISS": 0.46, "r²SCAN": 0.16}, "emitted_light_eV": {"HSE06": 1.02, "DD-r²SCAN": 1.74, "HISS": 1.46, "r²SCAN": 0.84}, "its_width_at_0_K_eV": {"HSE06": 0.73, "DD-r²SCAN": 0.75, "HISS": 0.75}, "absorbed_light_that_frees_the_carrier_eV": {"HSE06": 3.23, "DD-r²SCAN": 4.06, "HISS": 3.77, "r²SCAN": 3.02}, "doubts_on_the_cross_section": "The coupling is that of one of several orbitals of nearly the same energy, so the carrier's own may differ. With the coupling at Mo_i(+1) instead, HSE06 gives 4.5e-19 cm². An attractive centre often captures much faster through its hydrogen-like states.", "direct_multiphonon_cross_section_at_300_K_cm²": {"HSE06": 1.8e-17, "DD-r²SCAN": 5.7e-20, "HISS": 7.7e-19, "r²SCAN": 5.5e-17}, "its_range_among_the_hybrids_in_decades": 2.5, "in_HSE06": {"coupling_eV_per_u½Å": 0.0083, "coupling_taken_at": "Mo_i(0)", "Sommerfeld_factor_at_300_K": 10.0, "coefficient_at_300_K_cm³_per_s": 3.5e-10, "cross_section_cm²": {"150 K": 3.1e-17, "450 K": 1.7e-17}, "its_activation_energy_near_300_K_eV": -0.01}}, "hole_capture": {"reaction": "Mo_i(0) + h⁺ → Mo_i(+1)", "centre": "neutral", "energy_released_eV": {"HSE06": 6.0, "DD-r²SCAN": 7.26, "HISS": 6.84, "r²SCAN": 5.23}, "barrier_rests_on_an_extended_curve_in": "HSE06, DD-r²SCAN, HISS and r²SCAN", "barrier_on_the_curves_eV": {"HSE06": "over 2.5", "DD-r²SCAN": "over 2.5", "HISS": "over 2.5", "r²SCAN": "over 2.5"}, "Marcus's_barrier_eV": {"HSE06": "over 2.5", "DD-r²SCAN": "over 2.5", "HISS": "over 2.5", "r²SCAN": "over 2.5"}, "emitted_light_eV": {"HSE06": 4.88, "DD-r²SCAN": 6.09, "HISS": 5.67, "r²SCAN": 4.13}, "its_width_at_0_K_eV": {"HSE06": 0.74, "DD-r²SCAN": 0.76, "HISS": 0.76, "r²SCAN": 0.74}, "absorbed_light_that_frees_the_carrier_eV": {"HSE06": 7.1, "DD-r²SCAN": 8.41, "HISS": 7.99, "r²SCAN": 6.31}, "doubts_on_the_cross_section": "In HSE06 the capture releases over three times its relaxation energy, where one vibration gives far too little, and other routes usually take over. The coupling along the line is very weak, as it is where symmetry forbids it, so other vibrations, or a band just past the edge, may carry the capture.", "direct_multiphonon_cross_section_at_300_K_cm²": {"HSE06": "under 1e-24", "DD-r²SCAN": "under 1e-24", "HISS": "under 1e-24", "r²SCAN": "under 1e-24"}, "in_HSE06": {"coupling_eV_per_u½Å": 0.0, "coupling_taken_at": "Mo_i(+1)", "Sommerfeld_factor_at_300_K": 1.0}}, "agreement_between_methods": {"the_level_lies": {"in the gap's upper half": "HSE06, DD-r²SCAN, HISS and r²SCAN"}, "the_lower_barrier_on_the_curves_is": {"the electron's": "HSE06, DD-r²SCAN, HISS and r²SCAN"}, "the_electron's_capture_is": {"inverted": "HSE06, DD-r²SCAN, HISS and r²SCAN"}, "the_hole's_capture_is": {"inverted": "HSE06, DD-r²SCAN, HISS and r²SCAN"}, "range_of_λ_among_the_hybrids_as_percent_of_its_mean": 4}, "atoms_in_HSE06": {"orbital_that_takes_the_carrier": "By Löwdin's projections at x = 0.5 and one k-point, which can make like atoms differ, it has 86% on Mo1 (mostly d), and 0% on the half of the atoms that is furthest from the defect.", "bonds_and_near_distances_that_change_most_Å_from_+1_to_0": ["O1–Mo1 2.120 → 2.183", "O2–Mo1 2.121 → 2.183", "O3–Mo1 2.124 → 2.183", "O4–Mo1 2.124 → 2.183", "O1–Al4 1.949 → 1.893", "O2–Al3 1.949 → 1.893"], "columns": "atom | place at x = 0, in Å from the defect's middle | move to x = 1, in Å | moments at x = 0 and 1, in μB | Bader charges likewise", "nearest_atoms": ["Mo1 | 0.00 0.00 0.00 | 0.00 0.00 0.00 | 0.73 0.00 | 0.56 -0.03", "O1 | -0.98 1.52 1.10 | -0.04 0.04 0.03 | 0.03 0.00 | -1.66 -1.69", "O2 | 0.98 -1.52 -1.10 | 0.04 -0.04 -0.03 | 0.03 0.00 | -1.66 -1.69", "O3 | 1.80 0.09 1.11 | 0.06 0.01 0.02 | 0.03 0.00 | -1.66 -1.70", "O4 | -1.80 -0.09 -1.11 | -0.06 -0.01 -0.02 | 0.03 0.00 | -1.66 -1.69", "O5 | -0.82 -1.62 1.13 | -0.01 -0.04 0.00 | 0.01 0.00 | -1.67 -1.69", "O6 | 0.82 1.62 -1.13 | 0.01 0.04 0.00 | 0.01 0.00 | -1.67 -1.69", "Al1 | 0.01 0.04 -2.26 | -0.01 -0.04 0.04 | 0.01 0.00 | 2.53 2.51", "Al2 | -0.01 -0.04 2.26 | 0.01 0.04 -0.04 | 0.01 0.00 | 2.53 2.51", "Al3 | 2.41 -1.40 -2.41 | 0.00 0.00 0.01 | 0.00 0.00 | 2.59 2.59", "Al4 | -2.41 1.40 2.41 | 0.00 0.00 -0.01 | 0.00 0.00 | 2.59 2.59"]}, "curves_in_HSE06": {"columns": "x | Q in u½Å | the cell's energy in eV above its own minimum, of Mo_i(+1) | of Mo_i(0). Brackets mark a point that the curve leaves out, as one charge's electrons are changing their state there or before it, and a dash one that wasn't obtained.", "points": ["-1.89 | -1.85 | 2.599 | (5.432)", "-1.39 | -1.35 | 1.400 | (3.914)", "-0.91 | -0.89 | 0.601 | 2.553", "-0.44 | -0.43 | 0.141 | 1.460", "0.00 | 0.00 | 0.000 | 0.706", "0.25 | 0.24 | 0.045 | 0.397", "0.50 | 0.49 | 0.181 | 0.177", "0.75 | 0.73 | 0.405 | 0.044", "1.00 | 0.98 | 0.719 | 0.000", "1.44 | 1.41 | 1.496 | 0.140", "1.92 | 1.88 | (2.563) | 0.600", "2.41 | 2.35 | – | 1.400", "2.92 | 2.85 | – | 2.599"]}, "host_crystal": {"primitive_cell_Å": ["-4.7596 0.0000 0.0000", "2.3798 -4.1219 0.0000", "-2.3798 1.3740 4.3321"], "supercell_matrix": [[-2, -3, -1], [0, 2, -1], [3, 0, -1]], "nearest_image_Å": 12.7, "means_over_directions_in_r²SCAN": {"optical_permittivity": 3.1, "static_permittivity": 10.1, "mean_longitudinal_optical_phonon_meV": 108}, "masses_of_one_band_and_valley_in_HSE06": {"electron": {"density_of_states": 0.38, "harmonic_mean": 0.38}, "hole": {"density_of_states": 2.1, "harmonic_mean": 0.9}}}, "run_times": ["HSE06 relaxation and search for lower electronic states in our DFT code, 3 runs (191 atoms): 18 to 52 s each on one H100.", "HSE06 in our DFT code: both charges' relaxations, the points of both curves, and the searches for lower electronic states (191 atoms): 204 s on one H100.", "HSE06 relaxation of the perfect supercell, and band edges in the primitive cell, in our DFT code (190 atoms): 22 s on one H200.", "HSE06 electron–phonon couplings with the band edges in our DFT code (191 atoms): 122 s on one H100.", "DD-r²SCAN in our DFT code: both charges' relaxations, the points of both curves, and the searches for lower electronic states (191 atoms): 269 s on one H100.", "DD-r²SCAN relaxation of the perfect supercell, and band edges in the primitive cell, in our DFT code (190 atoms): 14 s on one H200.", "HISS in our DFT code: both charges' relaxations, the points of both curves, and the searches for lower electronic states (191 atoms): 292 s on one H100.", "HISS relaxation of the perfect supercell, and band edges in the primitive cell, in our DFT code (190 atoms): 28 s on one H200.", "r²SCAN in our DFT code: both charges' relaxations, the points of both curves, and the searches for lower electronic states (191 atoms): 880 s on 32 vCPUs (AMD EPYC 9755).", "r²SCAN relaxation of the perfect supercell, and band edges in the primitive cell, in our DFT code (190 atoms): 12 s on 32 vCPUs (AMD EPYC)."]}